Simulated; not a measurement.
{"formula": "MnVSb2O8", "space_group": "Cmmm", "property": "orbital make-up of the electronic states", "method": {"name": "r²SCAN+U (U = 1.7 eV on Mn and 1 eV on V), with Löwdin's projections of the states", "program": "our DFT code", "known_error": "In our tests on eleven compounds of Cr to Ni, VASP's U, which acts on other orbitals than our DFT code's, gave the d states 1 to 9 points more of the valence edge, in one made the lowest empty state another band's, and moved the d states' centre up by up to 0.4 eV and the anion's p down by up to 0.6 in the five where those were compared, while another choice of orbitals often changes a share by 10 to 60% of itself."}, "notes": ["Our DFT code projects the states on free atoms' orbitals, made orthogonal by Löwdin's method, and our own script averages over energy, so counts and shares are approximate.", "A shell's centre is the mean energy of the middle 80% of its filled states, over all its element's atoms, and its marks are the means around their 10% and 90% points. Its count includes its share of the bonds, so a formally empty shell has one too.", "What a shell has below the lowest energy that is counted, as in the 2s bands of N, O and F, is left out, so its count can be short.", "Energies are from the valence-band top, and states are counted down to −12 eV, or −17 for Sb 5s. A shell may have gaps between its marks, so its centre is a mean and needn't be a level. Weight in a distant band can pull a mark far out, and the centre too.", "The U lowers the filled states of the shell that it acts on and raises the empty ones, so these figures depend on its size.", "The shares of the highest filled and the lowest empty state are means over any states that are degenerate with them. Those within 0.3 eV can differ, since a flatter band nearby can outweigh that state.", "The rest of the states lies in shells that aren't named, such as most elements' outer s, or in no orbital, as between the atoms. Most metals' empty p shells aren't projected on, so their neighbours' counts and shares take in part of that weight.", "These states are calculated without spin–orbit coupling, which would split Sb 5p.", "The remaining notes are on the crystal's structure and ground state.", "In our tests on oxides, the gap in r²SCAN with a U missed measured ones by 0.5 eV on average, and was about as often too wide as too narrow.", "r²SCAN+U can choose the wrong magnetic order, or give one to a crystal that really has none."], "caution": "The crystal's structure or ground state is in some doubt; see the notes after the results.", "values": {"filled_shells": {"Mn 3d": {"electrons_per_atom": 4.9, "centre_eV": -4.21, "lower_mark_eV": -6.5, "upper_mark_eV": -1.3}, "V 3d": {"electrons_per_atom": 3.0, "centre_eV": -2.19, "lower_mark_eV": -5.9, "upper_mark_eV": -0.1}, "Sb 5s": {"electrons_per_atom": 0.7, "centre_eV": -9.79, "lower_mark_eV": -10.6, "upper_mark_eV": -7.2}, "Sb 5p": {"electrons_per_atom": 1.0, "centre_eV": -6.41, "lower_mark_eV": -7.5, "upper_mark_eV": -4.2}, "O 2p": {"electrons_per_atom": 5.1, "centre_eV": -4.25, "lower_mark_eV": -7.4, "upper_mark_eV": -2.2}}, "shares_within_0.3_eV_of_the_valence_band_top_percent": {"V 3d": 71, "O 2p": 25, "Mn 3d": 1, "Sb 5p": 1, "Sb 5s": 1, "the rest": 1}, "shares_within_0.3_eV_of_the_conduction_band_bottom_percent": {"Mn 3d": 53, "O 2p": 33, "V 3d": 2, "Sb 5s": 2, "Sb 5p": 2, "the rest": 7}, "shares_of_the_highest_filled_state_percent": {"V 3d": 67, "O 2p": 30, "Sb 5s": 1, "the rest": 1}, "shares_of_the_lowest_empty_state_percent": {"Mn 3d": 53, "O 2p": 31, "V 3d": 4, "Sb 5p": 3, "Sb 5s": 2, "the rest": 8}}, "structure": {"cell": {"a": 6.448, "b": 6.785, "c": 6.117}, "sites": [["Mn", "2a", 0, 0, 0], ["V", "2d", 0, 0, 0.5], ["Sb", "4l", 0, 0.5, 0.2472], ["O", "4i", 0, 0.3114, 0], ["O", "4j", 0, 0.3073, 0.5], ["O", "8o", 0.1948, 0, 0.2461]], "relaxed_in": "r²SCAN+U (U = 1.7 eV on Mn and 1 eV on V)", "starting_structure": "a calculated one from the Alexandria database"}, "ground_state": {"method": "r²SCAN+U", "program": "our DFT code", "energy_above_hull_meV_per_atom": 38, "magnetic_order": "antiferromagnetic"}, "notes_on_the_results": {"notes": ["The remaining notes are on the crystal's structure and ground state.", "The electrons with a U may settle in several states, and this is the lowest that a search found in this cell."]}, "run_times": {"this_property": ["Our DFT code, r²SCAN+U single point with density of states (24 atoms, 90 k-points, 648-point k-mesh for the density of states, spin-polarised): 92 s on 16 vCPUs (AMD EPYC)."]}}